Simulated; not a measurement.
{"step": "Rh(CH2CHCHCH2)* → Rh(CH2CHCHCH)* + H*", "face": "Rh(100)", "about": "Part of a network of reactions for the thermal atomic layer deposition of Rh on itself. The slab was cut from the crystal at rev-vdW-DF2's lattice (a = 3.811 Å), and is 7.6 Å thick, with its lowest 60% of atoms held. In rev-vdW-DF2 its surface energy is 14% above that of the lowest face that was tried, (111). In rev-vdW-DF2's tests of this slab with Cl, CO and an adatom, a finer k-mesh than the energies' moved an energy of adsorption by up to 0.01 eV (0.6%), a wider cell (where the site was the same) by 0.007 eV (0.4%), and more held layers by 0.02 eV (1.1%), where the percentages are of those energies' mean size.", "method": "Plane-wave PAW DFT in our DFT code. rev-vdW-DF2 made the structures and vibrations, from starts that learned potentials proposed, and r²SCAN+rVV10, optB88-vdW and RPBE are single points on those structures. optB88-vdW is close kin to rev-vdW-DF2, so their agreement shows little, and RPBE has no dispersion, so it binds large fragments too weakly. A star marks what is adsorbed. Each fragment is alone in its cell on a clean face, where a film that grows is crowded and rough. Energies are electronic, with no zero-point energy unless they say so. The slab is Rh80, with its lowest 48 atoms held, in a cell of 1.16 nm² by 25 Å, with a dipole correction. Its k-mesh is 2×2 shifted for structures and 3×3 for energies, which are extrapolated from a Gaussian smearing of 0.2 eV. Each energy had a search for lower electronic states. rev-vdW-DF2's also tested for a magnet, and the other methods have spin only where it found one. Wavenumbers are with the slab held still, so by the reduced mass the stretch of a bond to one of its atoms is too low, by up to about half where that atom is much the lighter. Reactants and products are each at their lowest found, and apart, from runs that aren't among those timed here. Atoms count as bonded within 1.22 times the sum of their covalent radii plus 0.1 Å, and hollows of different stacking aren't told apart.", "search": "The learned potential PET-MAD began 18 scans and 40 guesses with the bonds half made, and refined the lowest, which it also tried at 24 other places. Another learned potential climbed from 32 copies of the lowest tops. DFT tried 2 of the lowest paths, and a lower one may exist. Moves between sites and conformers are taken to be faster than the step. One calculator jumped between all these structures, which is the likely cause of any warning on its trajectory's energy.", "known_errors": ["Against 15 barriers of small molecules on Ru, Rh, Ir and NiAl, derived from measurements (three are those of functionals that match molecular beams, one of them RPBE), the mean absolute error was 0.41 eV (46% of the mean size) in rev-vdW-DF2, 0.50 (55%) in r²SCAN+rVV10, 0.35 (39%) in optB88-vdW and 0.16 (18%) in RPBE. On average rev-vdW-DF2 put the 7 from the gas 0.56 eV (77%) too low, the 5 splittings on the surface 0.29 eV (31%) too low and the 3 recombinations 0.28 eV (22%) too high. In rev-vdW-DF2, 29 differences between them of over 0.2 eV (0.87 on average) were 58% off, and 86% had the right sign. So rev-vdW-DF2 missed our pass mark (0.2 eV and 25%, with differences under 50% off and 85% right in sign). RPBE met it. Trends between faces are barely tested. No measured case had a halogen, a precursor or a large ligand, or was on Mo or a silicide.", "In all 26 whole reactions that were checked against tabulated enthalpies (of metal halides, carbonyls and RuO₄), all four methods put the way from the gaseous precursor to the film too far uphill, by a mean 1.6 to 1.9 eV a molecule (47% to 57% of the mean size). Their spread doesn't show this error, and how it's shared among the steps is unknown.", "A random 162 steps were searched again on PET-MAD alone, about three times as hard and from another seed. In rev-vdW-DF2 its top was over 0.1 eV lower (about 14% of a typical barrier) in 24, and that much higher in 11. Only 10 of the lower ones were converged saddles that lead to the products, and those were at most 0.5 eV lower.", "As a test of the program alone, VASP made r²SCAN+rVV10 single points on the same structures for 1099 steps of smaller fragments without spin. Its barriers differed from our DFT code's by a mean 0.004 eV (0.6% of their mean size), and by at most 0.03."], "outcome": "The top is a saddle that was converged on DFT's forces, with a negative curvature along its mode. DFT relaxations from its two sides gave the structures before and after it. Those could stop at 0.05 eV/Å, so either may be a shelf and no true minimum.", "top_above_the_reactants_eV": {"rev-vdW-DF2": 0.46, "r²SCAN+rVV10": 0.42, "optB88-vdW": 0.55, "RPBE": 0.6, "range": "0.18 eV, 35% of their mean size (0.13 eV without RPBE)"}, "reaction_energy_eV": {"rev-vdW-DF2": -0.05, "r²SCAN+rVV10": -0.14, "optB88-vdW": 0.05, "RPBE": 0.14, "range": "0.28 eV, of values near zero (0.19 eV without RPBE)", "signs": "differ"}, "rates": {"about": "By transition-state theory, at kT/h over the highest in free energy of the top and the two sides, with no tunnelling, diffusion or count of equivalent paths. Where two fragments meet, a constant is per site, and is to be multiplied by both coverages. The adsorbate's atoms vibrate harmonically on a rigid slab, with imaginary modes and those under 50 cm⁻¹ raised to that, which understates the entropy of what is loosely bound.", "°C": [200, 300, 400], "forward": {"rev-vdW-DF2_zero_point_change_to_the_top_eV": -0.17, "rev-vdW-DF2_prefactor_over_the_top_at_300_°C_per_s": "4.5e+12", "log10_rate_constant_per_s": {"rev-vdW-DF2": [9.4, 10.1, 10.5], "r²SCAN+rVV10": [9.9, 10.4, 10.8], "optB88-vdW": [8.5, 9.3, 9.8], "RPBE": [8.0, 8.8, 9.5], "range": [1.9, 1.6, 1.3], "range_without_RPBE": [1.4, 1.1, 1.0]}}, "backward": {"rev-vdW-DF2_zero_point_change_to_the_top_eV": 0.03, "rev-vdW-DF2_prefactor_over_the_top_at_300_°C_per_s": "4.9e+12", "log10_rate_constant_per_s": {"rev-vdW-DF2": [7.0, 8.0, 8.7], "r²SCAN+rVV10": [6.4, 7.5, 8.3], "optB88-vdW": [7.1, 8.1, 8.8], "RPBE": [7.5, 8.4, 9.1], "range": [1.1, 0.9, 0.8], "range_without_RPBE": [0.7, 0.6, 0.5]}}}, "in_rev-vdW-DF2": {"apart": {"Rh(CH2CHCHCH2)*": "Rh to 4 Rh; C to 1 Rh (×2)", "Rh(CH2CHCHCH)*": "Rh to 4 Rh; C to 2 Rh; C to 1 Rh", "H*": "H to 2 Rh"}, "along_the_path": {"before": {"eV_against_the_top_on_the_structures_mesh": -0.45, "parting_C9–H10_Å": 1.1, "bonded": "Rh to 4 Rh; C to 1 Rh (×2)"}, "top": {"eV_against_the_top_on_the_structures_mesh": 0.0, "parting_C9–H10_Å": 1.63, "bonded": "Rh to 4 Rh; C to 1 Rh; C to 2 Rh; H to 1 Rh"}, "after": {"eV_against_the_top_on_the_structures_mesh": -0.55, "parting_C9–H10_Å": 2.87, "bonded": "Rh to 4 Rh; C to 1 Rh; C to 2 Rh; H to 2 Rh"}}, "at_the_top": {"bonds_to_the_slab_Å": {"Rh1–Rh(s)": [2.52, 2.55, 2.58, 2.6], "C7–Rh(s)": [2.15], "C9–Rh(s)": [2.06, 2.11], "H10–Rh(s)": [1.61]}, "own_bonds_Å": {"Rh1–C2": 2.11, "Rh1–C5": 2.31, "C2–C5": 1.42, "C5–C7": 1.46, "C7–C9": 1.48}, "bader_charge_e": -0.16, "bader_charges_e": {"Rh1": 0.1, "C2": -0.12, "C5": -0.06, "C7": -0.09, "C9": -0.2}, "work_function_eV": {"clean": 5.37, "with_it": 4.61}, "d_band_centre_of_the_bonded_atoms_when_clean_eV": -1.69, "largest_move_of_a_slab_atom_Å": 0.19, "wavenumbers_cm-1": "789i 66 122 129 159 187 206 300 325 386 444 452 495 575 681 773 862 891 896 923 1051 1077 1145 1186 1230 1375 1447 1888 2816 2930 2993 3030 3077", "structure_Å": "Rh1 0.00 0.00 1.73; C2 -0.96 -0.61 3.50; H3 -1.83 0.04 3.64; H4 -0.22 -0.60 4.31; C5 -1.08 -1.79 2.72; H6 -0.32 -2.57 2.82; C7 -2.26 -2.16 1.94; H8 -3.15 -1.54 2.16; C9 -2.51 -3.59 1.62; H10 -4.13 -3.78 1.77; H11 -2.27 -4.32 2.41; Rh(s) -1.29 1.35 0.04; Rh(s) -1.39 -1.41 0.12; Rh(s) 1.43 1.37 0.05; Rh(s) 1.42 -1.36 0.05; Rh(s) -4.00 -4.04 0.19; Rh(s) -1.30 -4.06 0.02"}}, "run_times": ["a search for a fragment's poses with the learned potential PET-MAD (91 atoms): 659 s on 16 vCPUs (AMD EPYC).", "a search for a step's saddles with the learned potential PET-MAD (91 atoms): 608 s on 16 vCPUs (AMD EPYC).", "rev-vdW-DF2 search for a saddle and its ends in our DFT code, with the learned potential PET-MAD choosing the steps (91 atoms): 907 s on 16 vCPUs (AMD EPYC).", "rev-vdW-DF2 relaxation of a slab in our DFT code (80 atoms): 67 s on 16 vCPUs (Intel Xeon).", "rev-vdW-DF2 single point on a slab in our DFT code, with a search for lower electronic states, 3 runs (80 to 91 atoms): 36 to 685 s each on 16 vCPUs (AMD EPYC, Intel Xeon).", "r²SCAN+rVV10 single point on a slab in our DFT code, with a search for lower electronic states, 2 runs (80 to 91 atoms): 157 to 845 s each on 16 vCPUs (AMD EPYC, Intel Xeon).", "optB88-vdW single point on a slab in our DFT code, with a search for lower electronic states, 2 runs (80 to 91 atoms): 129 to 162 s each on 16 vCPUs (Intel Xeon).", "RPBE single point on a slab in our DFT code, with a search for lower electronic states, 2 runs (80 to 91 atoms): 103 to 153 s each on 16 vCPUs (Intel Xeon).", "searches for saddles and their ends with a learned potential, and not DFT (91 atoms): 24 s on one shared H100.", "rev-vdW-DF2 force constants of an adsorbate by finite differences in our DFT code, 2 runs (91 atoms): 930 to 1,052 s each on 16 vCPUs (Intel Xeon)."]}